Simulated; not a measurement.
{"formula": "La2Au4SnBi", "space_group": "P-3m1", "property": "electric field gradients and quadrupole couplings", "method": {"name": "r²SCAN", "program": "dft", "known_error": "These runs use's own PAW data, which differ from the ground state's."}, "notes": ["Spin–orbit coupling is left out, which can move the gradients at and beside Au, Sn and Bi. In our tests it moved some heavy elements' by next to nothing, and Bi's in Bi₂Se₃ by over half."], "structure": {"cell": {"a": 4.846, "c": 9.748}, "sites": [["La", "2d", "1/3", "2/3", 0.2497], ["Au", "2d", "1/3", "2/3", 0.614], ["Au", "2d", "1/3", "2/3", 0.9085], ["Sn", "1a", 0, 0, 0], ["Bi", "1b", 0, 0, 0.5]], "relaxed_in": "r²SCAN", "starting_structure": "a calculated one from the Open Quantum Materials Database"}, "values": {"sites": {"La": {"Vzz_1e21_V_per_m2": 1.52, "asymmetry": 0.0, "isotope": "139La", "quadrupole_coupling_size_MHz": 7.57, "highest_NQR_line_MHz": 1.62}, "Au1": {"Vzz_1e21_V_per_m2": -8.57, "asymmetry": 0.0, "isotope": "197Au", "quadrupole_coupling_size_MHz": 113, "highest_NQR_line_MHz": 56.7}, "Au2": {"Vzz_1e21_V_per_m2": -4.01, "asymmetry": 0.0, "isotope": "197Au", "quadrupole_coupling_size_MHz": 53.1, "highest_NQR_line_MHz": 26.5}, "Sn": {"Vzz_1e21_V_per_m2": -10.5, "asymmetry": 0.0}, "Bi": {"Vzz_1e21_V_per_m2": -41.7, "asymmetry": 0.0, "Vzz_axis": "along c", "isotope": "209Bi", "quadrupole_coupling_size_MHz": 426, "highest_NQR_line_MHz": 70.9}}}, "ground_state": {"method": "r²SCAN", "program": "dft", "energy_above_hull_meV_per_atom": 14, "magnetic_order": "none"}, "notes_on_the_results": {"notes": ["The gradients are for atoms at rest. Vzz is the tensor's principal value of largest size. A coupling is the size of eQVzz/h, for the isotope's tabulated quadrupole moment Q (Stone, IAEA, INDC(NDS)-0833, 2021, and for Bi arXiv:2503.19488). A site's number counts its element's sites in the structure's order.", "By Löwdin's projections in the DFT code, Bi's p orbital along the axis of Vzz holds 1.30 electrons, and the two across it 1.19 each on average. These counts move charge from anions to cations, so they compare only between sites with like neighbours, and to about 0.03 electron. In our tests an imbalance of under 0.2 electron followed the gradient poorly.", "The gradient at Au1 and Au2 is less sure than the known error says. Those of linear gold(I) were 11 to 38% too small, and those of square-planar gold(III) up to 1.9 mm/s off, most of all where the measured one is near zero.", "At La, Au1, Au2 and Sn, a coarser mesh of k-points may change the gradient by up to a quarter, or by 0.04 × 10²¹ V/m² where it is small."]}, "run_times": {"this_property": ["r²SCAN single point with electric field gradients (8 atoms, 2,601 k-points): 3.1 min on 4 vCPUs (Intel Xeon).", "r²SCAN single point with electric field gradients on a coarser k-mesh as a check (8 atoms, 1,125 k-points): 44 s on 4 vCPUs (Intel Xeon).", "r²SCAN single point (8 atoms, 500 k-points): 15 s on 4 vCPUs (AMD EPYC).", "Together these used 16 vCPU-minutes."]}}